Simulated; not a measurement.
{"formula": "MnAt2O6", "space_group": "P2_1", "property": "relaxed structure and formation energy", "method": {"name": "r²SCAN+U (U = 1.7 eV on Mn)", "program": "our DFT code", "known_error": "On oxides and halides with a U in our tests, it missed measured formation enthalpies by 0.03 eV per atom and volumes by 1% on average."}, "notes": ["DFT took every step of the relaxation. No distortion of lower symmetry was looked for, except any that an order of spins or orbitals brings, so the crystal may be unstable against one.", "The values with spin–orbit coupling rest on a further run, with no atom moved and the spins started along c. All the others leave it out. In our tests on six compounds, our DFT code and VASP differed by 0.01 eV per atom on average in the coupling's effect on the formation energy.", "The hull is built from a list of measured and predicted phases of these elements, in the same method. Most of those were relaxed by a learned potential and then loosely by DFT, which in a few left the potential's cell as it was.", "The energies of the metals with a U, and of O₂, F₂ and Cl₂, each have a shift that is fitted to measured formation enthalpies.", "A label such as At1 counts that element's sites, in the structure's order.", "Our list of phases has no other structure of this formula, so none was compared.", "Nearly all the compounds of At from which the hull is built are copies of like elements' compounds, so a missing competing phase is likelier than usual.", "Spin–orbit coupling, left out unless a result names it, is strong in At. In our r²SCAN tests it raised four astatides' formation energies by 0.2 eV per At atom, lowered KAtF₄'s by as much, and narrowed the astatides' gaps by up to 0.9 eV.", "Astatine has no stable isotope, so this crystal is radioactive.", "In our tests on oxides, the gap in r²SCAN with a U missed measured ones by 0.5 eV on average, and was about as often too wide as too narrow.", "With spin–orbit coupling a gap in r²SCAN+U is usually too narrow, so it needn't be nearer the real one than the gap without.", "r²SCAN+U can choose the wrong magnetic order, or give one to a crystal that really has none."], "structure": {"cell": {"a": 5.628, "b": 4.839, "c": 9.661, "beta": 90.31}, "sites": [["Mn", "2a", 0.2364, 0, 0.2445], ["At", "2a", 0.2602, 0.5258, 0.5674], ["At", "2a", 0.263, 0.0349, 0.9004], ["O", "2a", 0.0298, 0.2397, 0.3916], ["O", "2a", 0.099, 0.2739, 0.7641], ["O", "2a", 0.1266, 0.2138, 0.0637], ["O", "2a", 0.367, 0.7776, 0.4187], ["O", "2a", 0.4454, 0.7593, 0.095], ["O", "2a", 0.4467, 0.7323, 0.707]], "relaxed_in": "r²SCAN+U (U = 1.7 eV on Mn)", "before_relaxation": {"source": "a guess, made by putting other elements into another crystal's structure, with its cell estimated from like compounds, by learned potentials and a fit to DFT's volumes", "space_group": "P2_1", "cell": {"a": 5.49, "b": 5.148, "c": 9.144, "beta": 92.5}, "sites": [["Mn", "2a", 0.2337, 0, 0.2445], ["At", "2a", 0.2614, 0.5655, 0.5676], ["At", "2a", 0.2669, 0.0804, 0.8998], ["O", "2a", 0.0106, 0.2359, 0.3802], ["O", "2a", 0.0944, 0.2817, 0.7789], ["O", "2a", 0.1518, 0.2155, 0.0609], ["O", "2a", 0.3367, 0.7751, 0.4209], ["O", "2a", 0.4545, 0.7663, 0.1068], ["O", "2a", 0.4614, 0.7258, 0.6916]]}}, "values": {"formation_energy_eV_per_atom": -0.852, "energy_above_hull_meV_per_atom": 31, "band_gap_eV": 1.92, "gap_is_direct": false, "least_direct_gap_eV": 1.98, "density_g_per_cm3": 7.21, "volume_Å3_per_atom": 14.62, "magnetic_order": "antiferromagnetic", "kind_of_order_is_decided_in_this_method": true, "net_moment_μB_per_formula_unit": 0.0, "formation_energy_with_spin_orbit_eV_per_atom": -0.736, "band_gap_with_spin_orbit_eV": 0.94, "dimensions_of_bonding": 3, "is_polar": true, "nearest_neighbours_Å": {"At–O": 1.96, "Mn–O": 2.12}, "neighbours": {"Mn": "6 O at 2.12 to 2.20 Å [MnO₆ octahedron, angles 79 to 100°]", "At1": "6 O (3 at 1.97 to 1.98 and 3 at 2.42 to 2.54 Å)", "At2": "5 O (3 at 1.96 to 1.98 and 2 at 2.52 to 2.59 Å)", "O1, O2, O4, O5 and O6": "2 At (1 at 1.97 to 1.98 and 1 at 2.42 to 2.59 Å) and 1 Mn at 2.13 to 2.20 Å", "O3": "1 At at 1.96 Å and 1 Mn at 2.12 Å (At–O–Mn 110°)"}, "lowest_mixture_of_other_formulas": [{"formula": "At2O5", "space_group": "P2_1/c", "share_of_atoms": 0.622, "formation_energy_eV_per_atom": -0.435, "structure_is_by_analogy": true}, {"formula": "MnO2", "space_group": "P4_2/mnm", "share_of_atoms": 0.333, "formation_energy_eV_per_atom": -1.836, "structure_is_from": "the Materials Project"}, {"formula": "At", "share_of_atoms": 0.044}], "energy_above_that_mixture_meV_per_atom": 31}, "notes_on_the_results": {"notes": ["Through its 6 O, Mn shares edges with 3 At, and corners with 5 At. Through its 6 O, At1 shares edges with 2 Mn, and corners with 2 Mn and 6 At (At–O–At 122 to 130°). Through its 5 O, At2 shares an edge with 1 Mn, and corners with 3 Mn and 4 At (At–O–At 124 to 130°).", "The formation energy is relative to Mn's fitted energy, solid At₂ (a calculated form, as the solid has never been made) and O₂'s fitted energy.", "The relaxed crystal is itself among the listed phases, one built by analogy with a form of MnI₂O₆.", "Occupations of the d shells' natural orbitals, out of 1 for each spin, with U = 1.7 eV on Mn: Mn, majority 1.00 × 3, 0.97 × 2 and minority 0.10, 0.09, 0.03 × 3.", "The band gap is indirect, from the zone-boundary point k = (0, 0.5, 0.5) to a point near k = (0.33, 0, 0). The least direct gap lies at a point near k = (0.37, 0, 0). Here k is in the reciprocal axes of the conventional cell."]}, "run_times": {"relaxation_and_ground_state": ["Our DFT code, r²SCAN+U single point, 13 runs (spin-polarised): from 18 s (18 atoms, 24 k-points, light settings) to 37 s (36 atoms, 12 k-points, light settings) on 4 vCPUs (AMD EPYC), summing to 5.9 min.", "Our DFT code, r²SCAN+U single point, 4 runs (spin-polarised): from 15 s (36 atoms, 12 k-points, light settings) to 96 s (18 atoms, 144 k-points) on 16 vCPUs (Intel Xeon), summing to 3.2 min.", "Our DFT code, r²SCAN+U relaxation, 2 runs (18 atoms, 36 k-points, spin-polarised): 32 s (2 steps) and 3.3 min (29 steps) on 16 vCPUs.", "Our DFT code, r²SCAN+U single point with band energies, 3 runs (18 atoms, spin-polarised): from 41 s (24 k-points, bands at 20 k-points) to 2.3 min (144 k-points, bands at 141 k-points) on 16 vCPUs (Intel Xeon), summing to 5.2 min.", "Our DFT code, r²SCAN+U+SOC single point with band energies, 2 runs (18 atoms, 24 k-points): 2.4 min (bands at 20 k-points) and 54 min (with a search for the band edges over many further k-points) on 16 vCPUs (Intel Xeon).", "Together these used 19 vCPU-hours."]}}